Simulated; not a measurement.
{"formula": "Ba8RhPd2Pt", "space_group": "Cmmm", "property": "relaxed structure and formation energy", "method": {"name": "r²SCAN", "program": "our DFT code", "known_error": "On alloys and other crystals with few anions or none in our tests, it missed measured formation enthalpies by 0.05 eV per atom and volumes by 1.5% on average. Its competing phases and elements may have used any of our builds. Put on one zero, their energies agreed within 0.13 meV per atom in nine of ten, but about one magnetic run in fifty ended in another state."}, "notes": ["A learned potential took the relaxation's first steps, and DFT finished it. No distortion of lower symmetry was looked for, except any that an order of spins or orbitals brings, so the crystal may be unstable against one.", "The values with spin–orbit coupling rest on a further run, with no atom moved. All the others leave it out. In our tests on six compounds, our DFT code and VASP differed by 0.01 eV per atom on average in the coupling's effect on the formation energy.", "The hull is built from a list of measured and predicted phases of these elements, in the same method. Most of those were relaxed by a learned potential and then loosely by DFT, which in a few left the potential's cell as it was.", "In our tests the cohesive energies of 22 transition metals missed by 0.4 eV per atom on average, and a compound carries its elements' errors in proportion.", "The states at the Fermi level are averaged over about 0.1 eV.", "A label such as Ba1 counts that element's sites, in the structure's order.", "The formation energy is relative to bcc Ba, fcc Rh, fcc Pd (ferromagnetic in r²SCAN, unlike the real metal; the moments lower that metal by about 10 meV per Pd atom) and fcc Pt.", "Our list of phases has no other structure of this formula, so none was compared."], "values": {"formation_energy_eV_per_atom": -0.459, "energy_above_hull_meV_per_atom": 8, "cohesive_energy_eV_per_atom": 3.43, "band_gap_eV": 0.0, "states_at_fermi_level_per_eV_per_atom": 0.44, "unenhanced_sommerfeld_coefficient_mJ_per_K2_per_mol_of_atoms": 1.03, "density_g_per_cm3": 5.11, "volume_Å3_per_atom": 43.57, "magnetic_order": "none", "formation_energy_with_spin_orbit_eV_per_atom": -0.443, "band_gap_with_spin_orbit_eV": 0.0, "states_at_fermi_level_with_spin_orbit_per_eV_per_atom": 0.45, "dimensions_of_bonding": 3, "is_polar": false, "nearest_neighbours_Å": {"Ba–Rh": 3.08, "Ba–Pt": 3.15, "Ba–Pd": 3.16}, "neighbours": {"Ba1": "1 Rh at 3.08 Å and 2 Pd at 3.19 Å", "Ba2": "1 Pt at 3.15 Å and 2 Pd at 3.16 Å", "Ba3": "1 Rh at 3.09 Å, 1 Pt at 3.15 Å and 1 Pd at 3.24 Å", "Rh": "6 Ba (2 at 3.08 and 4 at 3.09 Å) [octahedron, angles 85 to 95°]", "Pd": "6 Ba (2 at 3.16, 2 at 3.19 and 2 at 3.24 Å) [octahedron, angles 85 to 94°]", "Pt": "6 Ba at 3.15 Å [octahedron, angles 83 to 97°]"}, "lowest_mixture_of_other_formulas": [{"formula": "Ba3Rh", "space_group": "C2/m", "share_of_atoms": 0.333, "formation_energy_eV_per_atom": -0.224, "structure_is_by_analogy": true}, {"formula": "Ba2Pd", "space_group": "R3m", "share_of_atoms": 0.25, "formation_energy_eV_per_atom": -0.452, "structure_is_from": "OQMD"}, {"formula": "Ba2Pt", "space_group": "R-3m", "share_of_atoms": 0.25, "formation_energy_eV_per_atom": -0.723, "structure_is_from": "Alexandria"}, {"formula": "BaPd", "space_group": "P6_3/mmc", "share_of_atoms": 0.167, "formation_energy_eV_per_atom": -0.589, "structure_is_from": "the Materials Project"}], "energy_above_that_mixture_meV_per_atom": 8}, "structure": {"cell": {"a": 10.562, "b": 10.66, "c": 9.287}, "sites": [["Ba", "4g", 0.2919, 0, 0], ["Ba", "4h", 0.298, 0, 0.5], ["Ba", "8n", 0, 0.1957, 0.2453], ["Rh", "2a", 0, 0, 0], ["Pd", "4l", 0, 0.5, 0.2486], ["Pt", "2d", 0, 0, 0.5]], "relaxed_in": "r²SCAN", "before_relaxation": {"source": "a calculated one from the Alexandria database", "space_group": "P2/m", "cell": {"a": 7.483, "b": 9.346, "c": 7.607, "beta": 90.46}, "sites": [["Ba", "2m", 0.2666, 0, 0.3185], ["Ba", "2n", 0.2731, 0.5, 0.3219], ["Ba", "4o", 0.2205, 0.2462, 0.8276], ["Rh", "1a", 0, 0, 0], ["Pd", "2l", 0.5, 0.2486, 0.5], ["Pt", "1b", 0, 0.5, 0]]}}, "notes_on_the_results": {"notes": ["The crystal's relaxation began in space group P2/m with 12 atoms in the primitive cell, and ended within 0.03 Å of the higher symmetry of space group Cmmm.", "No lower state came from starting with parallel spins."]}, "run_times": {"relaxation_and_ground_state": ["The learned potential PET-MAD, first guess at the structure, which DFT may not use (12 atoms): 13 s on 4 vCPUs (AMD EPYC).", "Our DFT code, r²SCAN single point, 2 runs (12 atoms): 18 s (72 k-points, light settings) and 46 s (3×3×3 k-mesh, spin-polarised) on 4 vCPUs (AMD EPYC).", "Our DFT code, r²SCAN single point, 2 runs (12 atoms, 72 k-points, spin-polarised, light settings): 12 to 17 s each on 16 vCPUs (AMD EPYC).", "Our DFT code, r²SCAN relaxation, 3 runs (12 atoms): from 13 s (72 k-points, 2 steps) to 33 s (200 k-points, 3 steps) on 16 vCPUs (AMD EPYC), summing to 75 s.", "Our DFT code, r²SCAN single point with band energies (12 atoms, 96 k-points, bands at 161 k-points): 27 s on 16 vCPUs (AMD EPYC).", "Our DFT code, r²SCAN single point with density of states (12 atoms, 32 k-points, 256-point k-mesh for the density of states): 14 s on 16 vCPUs (AMD EPYC).", "Our DFT code, r²SCAN+SOC single point with density of states (12 atoms, 32 k-points, 256-point k-mesh for the density of states): 53 s on 16 vCPUs (AMD EPYC).", "Together these used 58 vCPU-minutes."]}}